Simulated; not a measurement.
{"formula": "Ta5Sb", "space_group": "Cmmm", "property": "Mössbauer parameters", "of": {"nucleus": "121Sb"}, "method": {"name": "r²SCAN", "program": "dft", "known_error": "In our tests its isomer shifts missed 16 measured ones by 0.5 mm/s on average, and its quadrupole couplings missed 83 measured ones of various elements, three of them Sb's, by 10% in the median."}, "notes": ["The parameters are for atoms at rest. Velocities are for the γ ray of 37.13 keV. The coupling is eQVzz, for the ground level's tabulated quadrupole moment Q of −543 mb (Stone, IAEA, INDC(NDS)-0833, 2021).", "The isomer shift is against InSb, from the density at the nucleus by a straight line that is fitted to the measured shifts of 16 sites. In our tests that line put InSb itself at +0.47 mm/s, and not at zero. How well it ranks similar crystals hasn't been tested.", "Spin–orbit coupling is left out, which can move the gradients at and beside Ta and Sb. In our tests it moved some heavy elements' by next to nothing, and Bi's in Bi₂Se₃ by over half."], "values": {"sites": {"Sb": {"isomer_shift_mm_per_s": 3.08, "quadrupole_coupling_mm_per_s": 2.24, "Vzz_1e21_V_per_m2": -5.11, "asymmetry": 0.29, "Vzz_axis": "along c"}}}, "structure": {"cell": {"a": 4.585, "b": 13.615, "c": 3.537}, "sites": [["Ta", "2a", 0, 0, 0], ["Ta", "4i", 0, 0.3288, 0], ["Ta", "4j", 0, 0.1626, 0.5], ["Sb", "2c", 0.5, 0, 0.5]], "relaxed_in": "r²SCAN", "starting_structure": "a calculated one from the Alexandria database"}, "ground_state": {"method": "r²SCAN", "program": "dft", "energy_above_hull_meV_per_atom": 71, "magnetic_order": "none"}, "notes_on_the_results": {"notes": ["By Löwdin's projections, Sb's valence shell holds 1.41 s and 3.58 p electrons, of which the p orbital along the axis of Vzz holds 1.18 electrons, and the two across it 1.20 each on average. These counts move charge from anions to cations, so they compare only between sites with like neighbours, and to about 0.03 electron. In our tests an imbalance of under 0.2 electron followed the gradient poorly. In a few test crystals an s electron was worth about −19 mm/s of shift, and a p electron +1."]}, "run_times": {"this_property": ["r²SCAN single point with electric field gradients (6 atoms, 3,600 k-points): 16 s on 16 vCPUs (AMD EPYC).", "r²SCAN single point with electric field gradients (6 atoms, 1,728 k-points): 25 s on 4 vCPUs (AMD EPYC).", "r²SCAN single point (6 atoms, 864 k-points): 20 s on 4 vCPUs (AMD EPYC).", "Together these used 7.3 vCPU-minutes."]}}